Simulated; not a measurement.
{"formula": "Y2PtCu3", "space_group": "Pmm2", "property": "relaxed structure and formation energy", "method": {"name": "r²SCAN", "program": "dft", "known_error": "On alloys and other crystals with few anions or none in our tests, it missed measured formation enthalpies by 0.05 eV per atom and volumes by 1.5% on average. Its competing phases and elements may have used any of our builds. Put on one zero, their energies agreed within 0.13 meV per atom in nine of ten, but about one magnetic run in fifty ended in another state."}, "notes": ["A learned potential took the relaxation's first steps, and DFT finished it. No distortion of lower symmetry was looked for, except any that an order of spins or orbitals brings, so the crystal may be unstable against one.", "The values with spin–orbit coupling rest on a further run, with no atom moved. All the others leave it out.", "The hull is built from a list of measured and predicted phases of these elements, in the same method. Most of those were relaxed by a learned potential and then loosely by DFT, which in a few left the potential's cell as it was.", "In our tests the cohesive energies of 22 transition metals missed by 0.4 eV per atom on average, and a compound carries its elements' errors in proportion.", "The states at the Fermi level are averaged over about 0.1 eV.", "A label such as Y1 counts that element's sites, in the structure's order.", "The formation energy is relative to hcp Y (ferromagnetic in r²SCAN, unlike the real metal; the moments lower that metal by about 40 meV per Y atom), fcc Pt and fcc Cu.", "Our list of phases has no other structure of this formula, so none was compared."], "structure": {"cell": {"a": 3.61, "b": 4.243, "c": 7.345}, "sites": [["Y", "1a", 0, 0, 0], ["Y", "1b", 0, 0.5, 0.4857], ["Pt", "1c", 0.5, 0, 0.3291], ["Cu", "1c", 0.5, 0, 0.6724], ["Cu", "1d", 0.5, 0.5, 0.1456], ["Cu", "1d", 0.5, 0.5, 0.822]], "relaxed_in": "r²SCAN", "before_relaxation": {"source": "a calculated one from the Alexandria database", "space_group": "Pmm2", "cell": {"a": 3.582, "b": 4.326, "c": 7.407}, "sites": [["Y", "1a", 0, 0, 0], ["Y", "1b", 0, 0.5, 0.4842], ["Pt", "1c", 0.5, 0, 0.3275], ["Cu", "1c", 0.5, 0, 0.6716], ["Cu", "1d", 0.5, 0.5, 0.1457], ["Cu", "1d", 0.5, 0.5, 0.8204]]}}, "values": {"formation_energy_eV_per_atom": -0.532, "energy_above_hull_meV_per_atom": 71, "cohesive_energy_eV_per_atom": 4.8, "band_gap_eV": 0.0, "states_at_fermi_level_per_eV_per_atom": 0.62, "unenhanced_sommerfeld_coefficient_mJ_per_K2_per_mol_of_atoms": 1.45, "density_g_per_cm3": 8.32, "volume_Å3_per_atom": 18.75, "magnetic_order": "none", "formation_energy_with_spin_orbit_eV_per_atom": -0.523, "band_gap_with_spin_orbit_eV": 0.0, "states_at_fermi_level_with_spin_orbit_per_eV_per_atom": 0.62, "dimensions_of_bonding": 3, "is_polar": true, "nearest_neighbours_Å": {"Cu–Cu": 2.38, "Pt–Cu": 2.51, "Y–Cu": 2.98, "Y–Pt": 3.01}, "neighbours": {"Y1": "10 Cu (4 at 2.98, 2 at 3.01 and 4 at 3.08 Å), 2 Pt at 3.02 Å and 2 Y at 3.61 Å", "Y2": "4 Pt at 3.01 Å, 8 Cu (2 at 3.06, 2 at 3.08 and 4 at 3.10 Å) and 2 Y at 3.61 Å", "Pt": "3 Cu (2 at 2.51 and 1 at 2.52 Å) and 6 Y (4 at 3.01 and 2 at 3.02 Å)", "Cu1": "2 Cu at 2.39 Å, 1 Pt at 2.52 Å and 6 Y (2 at 3.01 and 4 at 3.10 Å)", "Cu2": "1 Cu at 2.38 Å, 2 Pt at 2.51 Å and 6 Y (4 at 2.98 and 2 at 3.08 Å)", "Cu3": "3 Cu (1 at 2.38 and 2 at 2.39 Å) and 6 Y (2 at 3.06 and 4 at 3.08 Å)"}, "shortest_distances_of_other_pairs_Å": {"Pt–Pt": 3.61}, "lowest_mixture_of_other_formulas": [{"formula": "YCu5", "space_group": "P6/mmm", "share_of_atoms": 0.5, "formation_energy_eV_per_atom": -0.194, "structure_is_from": "the Materials Project"}, {"formula": "Y4Pt3Cu", "space_group": "Pm", "share_of_atoms": 0.333, "formation_energy_eV_per_atom": -1.098, "structure_is_by_analogy": true}, {"formula": "Y2PtCu", "space_group": "P2_1/m", "share_of_atoms": 0.167, "formation_energy_eV_per_atom": -0.838, "structure_is_from": "Alexandria"}], "energy_above_that_mixture_meV_per_atom": 71}, "notes_on_the_results": {"notes": ["No lower state came from starting with parallel or opposed spins."]}, "run_times": {"relaxation_and_ground_state": ["The learned potential PET-MAD, first guess at the structure, which DFT may not use (6 atoms): 12 s on 4 vCPUs (Intel Xeon).", "r²SCAN single point, 12 runs: from 5 s (6 atoms, 280 k-points, light settings) to 27 s (12 atoms, 160 k-points, spin-polarised, light settings) on 4 vCPUs (AMD EPYC), summing to 2.5 min.", "r²SCAN single point, 2 runs (12 atoms, spin-polarised, light settings): 17 s (189 k-points) and 19 s (160 k-points) on 16 vCPUs (AMD EPYC).", "r²SCAN relaxation (6 atoms, 336 k-points, 4 steps): 12 s on 4 vCPUs (AMD EPYC).", "r²SCAN single point with band energies (6 atoms, 392 k-points, bands at 324 k-points): 11 s on 16 vCPUs (AMD EPYC).", "r²SCAN single point with density of states (6 atoms, 160 k-points, 1,280-point k-mesh for the density of states): 16 s on 4 vCPUs (AMD EPYC).", "r²SCAN+SOC single point with density of states (6 atoms, 160 k-points, 1,280-point k-mesh for the density of states): 29 s on 16 vCPUs (AMD EPYC).", "Together these used 33 vCPU-minutes."]}}